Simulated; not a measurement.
{"formula": "InGaP2", "space_group": "P-4m2", "property": "point defect", "of": {"defect": "interstitial Ga"}, "method": {"name": "HSE06 supercell at one k-point, with the atoms relaxed from where r²SCAN left them after a search in PBEsol, and corrected for its size, with r²SCAN's changes of energy in a larger supercell of 96 atoms", "program": "VASP 6.6.1, with our DFT code for the band gap and the permittivities, and pydefect 0.10.1 for the correction", "known_error": "This sort of defect wasn't checked systematically, but donors' levels deeper than 0.1 eV were 0.3 eV from measured ones on average, and anion vacancies' 0.5 eV; those tests had no larger supercell and no relaxation in the hybrid."}, "notes": ["Charges from +3 to +1 were calculated, in a supercell of 48 atoms whose images lie 10.6 Å apart. There, at one mean-value k-point, away from Γ, VASP relaxed twelve defect structures with PBEsol, and then, with r²SCAN, the best at each charge that the defect held. A relaxation stops, often at its first step in the second functional, once it is predicted to gain under 4 meV more in the first or 8 meV in the second, and that gain is counted. One that runs out of steps may have up to 50 meV left. The size correction (after Kumagai and Oba) uses a static permittivity of 12.2 to 12.3 by axis.", "Each charge's spin was chosen in PBEsol, at a k-point that splits degenerate levels, so a higher one may be the true one. Only its likeliest places were calculated, so a lower one may have been missed. Only the nearest neighbours are listed, so longer bonds may be left out.", "The remaining notes are on the crystal's structure and ground state.", "The gap in r²SCAN is typically 20 to 30% too narrow, by our tests."], "caution": "Some of these results are doubtful; see the notes after them.", "structure": {"cell": {"a": 4.002, "c": 5.718}, "sites": [["In", "1a", 0, 0, 0], ["Ga", "1c", 0.5, 0.5, 0.5], ["P", "2g", 0, 0.5, 0.2714]], "relaxed_in": "r²SCAN", "starting_structure": "an ordered model of a disordered alloy, made by putting other elements into a structure from the Materials Project or the Crystallography Open Database and relaxing it with the learned potential PET-OMat"}, "values": {"host_band_gap_eV": 1.76, "stable_charges": [3, 2, 1, 0], "further_charges_may_be_stable": true, "transition_levels": [{"charges": "+3/+2", "above_valence_band_eV": 0.41, "below_conduction_band_eV": 1.35}, {"charges": "+2/+1", "above_valence_band_eV": 0.62, "below_conduction_band_eV": 1.14}, {"charges": "+1/0", "above_valence_band_eV": 1.75, "below_conduction_band_eV": 0.01, "kind": "shallow donor"}], "capture_of_a_carrier": {"charge_before": 2, "captures": "electron", "zero_phonon_line_eV": 1.14, "relaxation_energy_eV": 0.18, "mean_phonon_energy_meV": null, "huang_rhys_factor": null, "classical_barrier_to_nonradiative_capture_eV": null, "emission_peak_if_radiative_eV": 0.96, "emission_width_at_300_K_eV": 0.23}}, "ground_state": {"method": "r²SCAN", "program": "our DFT code", "energy_above_hull_meV_per_atom": 29, "magnetic_order": "none"}, "notes_on_the_results": {"notes": ["VASP then relaxed the perfect cell and three of the defect's structures in HSE06, on the same lattice. The perfect cell's atoms moved by up to 0.01 Å, which gained 0.00 eV, and the defect's structures were given the same moves beforehand. The valence-band top is the perfect cell's highest level, moved by r²SCAN's step from its k-point to the true top. The gap of 1.76 eV is HSE06's by our DFT code on r²SCAN's structure, plus the 0.01 eV by which relaxing widened it at the cell's k-point.", "With r²SCAN, VASP also relaxed the states that are stable or nearly so in a larger supercell, of 96 atoms whose images lie 14.0 Å apart, and corrected them likewise. That changed their energies by −0.07 eV at +3, +0.02 eV at +2 and +0.06 eV at +1. HSE06 wasn't run in that cell, and its energies at those charges are given the same changes.", "As the Fermi level rises through the gap, the defect's charge goes from +3 to +2, then +1, then 0. (+3/+2) lies 0.41 eV above the valence-band top and 1.35 eV below the conduction-band bottom. (+2/+1) lies 0.62 eV above the valence-band top and 1.14 eV below the conduction-band bottom. (+1/0) is shallow: no supercell had that charge, and a hydrogen-like model with a calculated band mass of 0.13 free-electron masses binds it by roughly 0.012 eV. No negative state was found to be stable in the gap.", "Counting from the valence-band top, the study from r²SCAN's energies, in HSE06's gap of 1.75 eV on r²SCAN's structure, has (+3/+2) at 0.31 eV; (+2/+1) at 0.57 eV; (+1/0) shallow, about 0.012 eV from the conduction-band bottom by a hydrogen-like model.", "At a charge of +3, it has 4 P at 2.38 Å. At a charge of +2, with one unpaired electron and 34% of the atoms' spin on one Ga, it has 4 P at 2.40 Å. At a charge of +1, it has 4 P at 2.57 Å, 2 Ga at 2.92 Å and 4 In at 2.97 Å.", "The defect's own relaxation in HSE06 gained 0.00 eV at +3, 0.00 eV at +2 and 0.01 eV at +1.", "At a charge of +2 the defect can capture an electron from the conduction-band bottom, which frees 1.14 eV. The atoms then rearrange, by 33.6 amu^½ Å in mass-weighted distance, and give 0.18 eV to phonons, so the emission peaks at 0.96 eV. Of that relaxation, 0.02 eV is the correction for the cell's size, mostly for the ions' polarisation beyond it. The motion and its forces are only those within the cell. An atom moves by 1.5 Å or more, so that distance is too long if a like site lies nearer. By the forces that set off that motion, the phonons' mean energy is 20 meV, and so the Huang–Rhys factor is 9.2. That makes the band 0.14 eV wide at half its height in the cold, and 0.23 eV at 300 K. The two states' parabolas cross 1.3 eV up, which is the classical barrier to capture without light. Any error in HSE06's gap passes into these energies. One pair of parabolas doesn't describe so long a move, so the phonons' energy, the Huang–Rhys factor and the barrier can't be trusted. In our one test, HSE06 put the emission of C in GaN 0.6 eV too low.", "No run was made at a charge of 0, so a deeper state there isn't ruled out. No run was made at a negative charge, since the search stops where PBEsol shows no level of the defect's own for more electrons, so such a state isn't ruled out.", "A shallow level's depth isn't the hybrid's own, since the model takes its mass and permittivity from the study in r²SCAN. The charge +2 is stable by only 0.11 eV, which is within this method's error, so it may not be stable at all.", "The remaining notes are on the crystal's structure and ground state.", "Another structure of this formula, one from Alexandria in space group I-42d, lies 17 meV per atom below the crystal."]}, "run_times": {"this_property": ["Our DFT code, r²SCAN single point (4 atoms, 96 k-points): 8 s on 4 vCPUs (Intel Xeon Platinum 8488C).", "Our DFT code, HSE06 single point with band energies (4 atoms, 245 k-points, bands at 1 k-point): 27 s on 16 vCPUs (AMD EPYC).", "Our DFT code, r²SCAN single point with band energies (4 atoms, 245 k-points, bands at 4 k-points): 6 s on 4 vCPUs (AMD EPYC).", "Our DFT code, r²SCAN DFPT Γ-point phonons, permittivity and Born charges with their ground state (4 atoms, 256 k-points, 864-point k-mesh for the density and further k-points of its own for the field's response): 58 s on 4 vCPUs (Intel Xeon 6975P-C).", "pydefect, finite-size charge corrections, 23 runs: 2 to 3 s each on 4 vCPUs (AMD EPYC), summing to 47 s.", "Its runs, timed or not, include those on the perfect crystal, and the semilocal search for the defect's structures."]}}